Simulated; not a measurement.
{"material": "amorphous Sb₅₀As₁₉S₃₁", "family": "infrared chalcogenide glasses", "design": {"base": "Sb", "second": "S", "second_percent": 31, "third": "As", "third_percent": 19, "fourth": null, "fourth_percent": 0}, "nominal_atomic_percent": {"As": 19.0, "S": 31.0, "Sb": 50.0}, "method": "One cell of this glass, which learned potentials quenched from the melt and DFT then relaxed. One cell's values scatter about the glass's. The melts were cooled under a load, which was chosen to bring six trial glasses near their measured densities. So fast a quench leaves more disorder than a real glass has, and the composition may really crystallise or unmix. VASP then calculated the cells in r²SCAN+rVV10 at one k-point, without spin. A learned potential proposes how the ions follow a strain or a field, and directions in which it slides are pinned. That can leave one cell's modulus a fifth too high. The moduli are Voigt's averages, an upper bound. Neighbours are counted within 0.4 Å of the sum of their covalent radii but not across four-membered rings, and their means are over the atoms. The mean bond length averages each kind of bond's median. The formation energy is from the elements' crystals and molecules, with no correction. The electrons' responses are plain r²SCAN's. The spectrum is of independent electrons on a finer mesh, with the empty bands raised by HSE06's shift. Tauc's line is fitted where α is 100,000 to 400,000 per cm. The index is at 1550 nm, from that spectrum alone. The index leaves out the defects' absorption, below the Tauc gap or under 0.25 eV in r²SCAN. A nearly gapless cell's index can be a fifth from the others'.", "check_against_measurements": {"summary": "Against measurements on chalcogenide films and glasses, this method's mean error, and its root-mean-square error in a change, were: density 3% low and 4% (32 cases, and 1 with no value); Young's modulus 14% low and 20% (32 cases); index 7% high and 11% (18 cases); dielectric constant κ 4% high and 24% (8 cases, and 2 with no value); Tauc gap 22% low and 29% (27 cases). Over amorphous materials of all sorts, they were 1% high and 2% for 50 bond lengths, and 1% high and 13% for 53 coordination numbers. Between like materials the Tauc gap did no better than predicting no change. There were too few cases to judge dielectric constant κ. No formation energy or thermal conductivity was compared.", "properties": {"density": {"bar": "met", "least_change_taken_as_resolved": "10%"}, "Young's modulus": {"bar": "missed, with an error in a change of 20%, against a bar of 13% and 44% for predicting no change", "least_change_taken_as_resolved": "22%"}, "refractive index": {"bar": "missed, with an error in a change of 11%, against a bar of 3.5% and 22% for predicting no change", "least_change_taken_as_resolved": "13%"}, "mean bond length": {"bar": "missed, with an error in a change of 2.7% among films, against a bar of 2% and 22% for predicting no change", "least_change_taken_as_resolved": "4%"}, "mean coordination number": {"bar": "missed, with an error in a change of 13% (15% among films), against a bar of 10% and 69% for predicting no change", "least_change_taken_as_resolved": "17%"}}, "failed": {"Tauc gap, between like materials": "an error in a change of 29%, against a bar of 9% and 24% for predicting no change"}}, "atoms_in_the_cell": {"As": 19, "S": 30, "Sb": 49}, "density_g_per_cm3": 5.003, "youngs_modulus_gpa": 29.236, "mean_coordination": 2.776, "mean_bond_length_angstrom": 2.627, "formation_energy_ev_per_atom": -0.028, "refractive_index": 4.45, "tauc_gap_ev": 0.56, "bulk_modulus_gpa": 21.0, "shear_modulus_gpa": 11.528, "electronic_dielectric_constant": 17.933, "hse06_gap_between_levels_at_gamma_ev": 0.759, "failures": [], "structure_from_the_learned_potential": {"cubic_cell_side_angstrom": 13.94, "positions_angstrom": {"As": [[1.009, 11.471, 0.45], [11.865, 10.656, 12.461], [1.494, 6.279, 4.644], [1.2, 10.206, 7.127], [13.682, 9.028, 8.724], [9.771, 7.708, 13.198], [6.711, 6.779, 0.181], [2.755, 13.127, 8.629], [11.989, 3.995, 0.067], [8.869, 8.366, 3.007], [11.813, 1.476, 11.099], [6.59, 11.597, 3.462], [13.514, 1.547, 9.263], [0.497, 2.889, 5.6], [3.644, 7.56, 7.729], [3.15, 1.44, 7.801], [4.038, 4.225, 12.77], [11.665, 8.314, 11.746], [6.97, 6.695, 11.7]], "S": [[9.449, 13.539, 6.227], [11.524, 10.704, 6.613], [8.155, 1.248, 3.205], [3.847, 12.077, 12.009], [6.468, 12.88, 8.82], [8.288, 9.762, 10.624], [7.833, 10.788, 13.862], [11.957, 6.139, 4.628], [6.901, 4.917, 2.97], [12.462, 8.649, 1.991], [10.491, 11.813, 3.286], [12.393, 13.286, 0.633], [6.013, 0.462, 5.74], [7.148, 7.618, 6.098], [11.467, 4.271, 8.13], [2.618, 3.94, 2.208], [8.201, 1.221, 11.302], [6.206, 0.031, 0.328], [1.058, 13.715, 3.343], [13.081, 7.281, 7.445], [8.037, 3.826, 7.858], [3.248, 12.163, 5.207], [0.975, 7.919, 10.341], [9.311, 6.534, 9.399], [11.924, 1.52, 3.446], [9.831, 3.779, 4.907], [1.789, 8.054, 2.028], [4.85, 1.286, 10.987], [3.022, 0.919, 0.47], [10.599, 12.585, 9.518]], "Sb": [[0.113, 11.453, 2.977], [5.326, 11.231, 5.965], [13.619, 4.58, 3.639], [3.902, 5.773, 3.446], [2.576, 10.012, 3.563], [0.091, 5.599, 13.26], [3.082, 6.536, 10.125], [7.52, 3.148, 4.678], [10.328, 0.411, 13.738], [5.857, 4.673, 8.551], [10.043, 2.327, 2.057], [2.633, 0.079, 11.163], [5.032, 8.447, 4.939], [10.234, 8.727, 9.498], [13.857, 11.973, 10.924], [12.827, 5.594, 10.588], [6.457, 13.306, 11.29], [4.009, 6.561, 0.156], [6.265, 7.549, 8.396], [4.491, 2.784, 1.098], [3.707, 1.19, 5.186], [10.292, 9.634, 1.059], [4.703, 8.224, 11.804], [13.695, 1.135, 1.746], [1.762, 4.874, 6.895], [9.362, 11.488, 7.599], [6.358, 9.135, 2.351], [6.429, 4.112, 11.448], [5.817, 1.225, 8.149], [7.866, 4.443, 0.723], [8.804, 10.547, 4.528], [4.397, 13.453, 2.014], [0.273, 8.883, 0.272], [11.618, 12.819, 5.26], [9.776, 0.99, 9.438], [13.426, 8.065, 5.123], [0.986, 3.712, 9.828], [12.229, 2.267, 6.986], [4.344, 4.109, 5.826], [3.476, 10.18, 8.46], [1.466, 3.17, 12.598], [2.237, 10.211, 11.22], [0.221, 12.563, 8.055], [9.677, 5.506, 6.907], [9.299, 11.633, 11.847], [8.124, 12.821, 1.326], [10.763, 3.879, 11.635], [3.574, 10.869, 1.007], [10.42, 5.898, 1.136]]}}, "structure_relaxed_by_dft": {"cubic_cell_side_angstrom": 14.047, "positions_angstrom": {"As": [[1.056, 11.56, 0.5], [11.918, 10.673, 12.52], [1.486, 6.215, 4.639], [1.251, 10.372, 7.298], [13.85, 9.023, 8.812], [9.798, 7.778, 13.364], [6.754, 6.815, 0.296], [2.752, 13.324, 8.7], [11.967, 4.012, 14.016], [8.977, 8.446, 3.006], [11.847, 1.562, 11.099], [6.684, 11.654, 3.595], [13.545, 1.639, 9.292], [0.402, 2.892, 5.613], [3.663, 7.753, 7.789], [3.15, 1.55, 7.877], [4.025, 4.254, 12.763], [11.709, 8.321, 11.856], [7.089, 6.822, 11.91]], "S": [[9.569, 13.654, 6.304], [11.602, 10.802, 6.773], [8.287, 1.193, 3.24], [3.764, 12.258, 12.091], [6.561, 13.05, 8.907], [8.39, 9.879, 10.589], [7.928, 10.866, 13.886], [12.054, 6.258, 4.605], [7.102, 4.937, 3.12], [12.574, 8.771, 1.951], [10.636, 11.882, 3.4], [12.479, 13.299, 0.62], [6.026, 0.455, 5.841], [7.247, 7.788, 6.252], [11.538, 4.389, 8.159], [2.467, 3.892, 2.095], [8.277, 1.128, 11.56], [6.356, 0.05, 0.346], [1.16, 13.786, 3.284], [13.356, 7.273, 7.486], [8.003, 3.92, 7.812], [3.325, 12.133, 5.258], [1.004, 7.957, 10.472], [9.257, 6.602, 9.376], [12.029, 1.431, 3.464], [10.001, 3.703, 5.047], [1.829, 8.102, 1.999], [4.916, 1.319, 11.051], [3.104, 0.925, 0.385], [10.649, 12.724, 9.578]], "Sb": [[0.178, 11.514, 3.032], [5.393, 11.138, 5.988], [13.641, 4.589, 3.655], [3.804, 5.674, 3.318], [2.647, 10.074, 3.583], [13.973, 5.68, 13.351], [3.111, 6.596, 10.107], [7.661, 3.077, 4.758], [10.421, 0.382, 13.852], [5.851, 4.731, 8.715], [10.145, 2.278, 2.084], [2.648, 0.202, 11.223], [5.148, 8.315, 4.945], [10.336, 8.731, 9.566], [13.896, 12.098, 11.095], [12.835, 5.664, 10.648], [6.464, 13.411, 11.402], [4.047, 6.588, 0.068], [6.305, 7.612, 8.523], [4.45, 2.865, 1.009], [3.754, 1.241, 5.256], [10.401, 9.763, 1.043], [4.755, 8.266, 11.85], [13.773, 1.045, 1.745], [1.833, 4.809, 6.873], [9.395, 11.601, 7.666], [6.464, 9.207, 2.405], [6.546, 4.271, 11.513], [5.847, 1.278, 8.228], [7.955, 4.498, 0.849], [8.925, 10.605, 4.602], [4.466, 13.591, 1.965], [0.336, 8.978, 0.266], [11.749, 12.893, 5.378], [9.718, 0.99, 9.554], [13.615, 8.085, 5.167], [0.89, 3.792, 9.967], [12.228, 2.344, 7.016], [4.439, 4.163, 5.695], [3.514, 10.318, 8.675], [1.382, 3.266, 12.722], [2.207, 10.329, 11.366], [0.193, 12.705, 8.218], [9.737, 5.56, 6.904], [9.392, 11.708, 11.894], [8.254, 12.845, 1.318], [10.757, 3.96, 11.641], [3.622, 10.98, 1.016], [10.523, 5.946, 1.156]]}}, "run_times": ["melt and quench on a learned NEP in LAMMPS, and an anneal on PET-MAD-S 1.6, 6 runs (98 to 102 atoms): 950 to 1,001 s each on 4 vCPUs (AMD EPYC).", "r²SCAN+rVV10 relaxation in VASP, 6 runs (98 to 102 atoms): 393 to 1,028 s each on 16 vCPUs (AMD EPYC, Intel Xeon).", "r²SCAN response to a field in VASP, 3 runs (98 to 102 atoms): 2,109 to 3,022 s each on 16 vCPUs (Intel Xeon).", "r²SCAN+rVV10 force constants in VASP, 3 runs (98 to 102 atoms): 385 to 473 s each on 16 vCPUs (AMD EPYC, Intel Xeon).", "r²SCAN+rVV10 elastic constants in VASP, 6 runs (98 to 102 atoms): 573 to 979 s each on 16 vCPUs (AMD EPYC, Intel Xeon).", "HSE06 levels in VASP, 4 runs (98 to 102 atoms): 168 to 199 s each on 16 vCPUs (AMD EPYC, Intel Xeon).", "r²SCAN optical spectrum in VASP, 4 runs (98 to 102 atoms): 369 to 758 s each on 16 vCPUs (AMD EPYC, Intel Xeon).", "r²SCAN response to a field in VASP, with no result: 4,684 s on 16 vCPUs (Intel Xeon)."]}